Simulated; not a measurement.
{"series": "Ions by the loss of Cp from MCpCl(CO), in the gas", "what_changes": "the central atom, M", "about": "These values are gathered from the members' own records, and the series may have further members that aren't given here. A pair of members is compared in the methods that have both. The methods disagree on it if two put it in opposite orders, each by more than any stated margin, and it's otherwise too close to tell if one is within that margin. Signs are counted likewise. A percentage is null where the mean size is within the margin. Agreement between methods doesn't show that they're right.", "quantities": [{"quantity": "the threshold at 0 K of dissociative attachment, with the electron on what is lost, in eV", "methods_and_checks": ["A threshold is the least energy that an electron has to bring for the parts at rest, with no barrier or resonance calculated, and a negative one means that the step gives out energy. Single points in PySCF, in a triple-zeta basis with diffuse functions (quadruple zeta for CCSD(T)), on ωB97X-D3(BJ) structures, with a shared spin–orbit shift and, unless the value is vertical, zero-point energy. A member may never have been made. Each ion has the lowest form that any start reached. Other isomers weren't searched for, and may lie lower. Thresholds of attachment aren't checked against measurements."], "members": [{"member": "e⁻ + MoCpCl(CO) → MoCl(CO) + Cp⁻", "ωB97M-V": 1.98, "PBE0-D3(BJ)": 1.99, "r²SCAN-D4": 1.99, "B2GP-PLYP-D3(BJ)": 2.27, "CCSD(T)": 2.15}, {"member": "e⁻ + FeCpCl(CO) → FeCl(CO) + Cp⁻", "note": "The quintet of FeCpCl(CO) lies too close to its triplet to be sure of its spin. In the reference determinant of B2GP-PLYP-D3(BJ), FeCl(CO) is a mixture of spins (⟨S²⟩ is 4.22, against 3.75 for a pure quartet), which makes B2GP-PLYP-D3(BJ) less sure.", "ωB97M-V": 0.8, "PBE0-D3(BJ)": 0.64, "r²SCAN-D4": 0.96, "B2GP-PLYP-D3(BJ)": 0.94}, {"member": "e⁻ + RuCpCl(CO) → RuCl(CO) + Cp⁻", "note": "The doublet of RuCl(CO) lies too close to its quartet to be sure of its spin.", "ωB97M-V": 2.26, "PBE0-D3(BJ)": 2.18, "r²SCAN-D4": 2.33, "B2GP-PLYP-D3(BJ)": 2.61}], "agreement": {"margin": 0.05, "all methods": {"on_each_member's_sign": {"agree": 3, "disagree": 0}, "on_each_pair's_order": {"agree": 3, "disagree": 0}}, "PBE0-D3(BJ) against ωB97M-V": {"on_each_member's_sign": {"agree": 3, "disagree": 0}, "on_each_pair's_order": {"agree": 3, "disagree": 0}, "mean_difference": -0.0767, "mean_absolute_difference_as_percent_of_the_mean_size": 5.0, "mean_absolute_difference_in_changes_between_members_as_percent_of_their_mean_size": 11.6}, "r²SCAN-D4 against ωB97M-V": {"on_each_member's_sign": {"agree": 3, "disagree": 0}, "on_each_pair's_order": {"agree": 3, "disagree": 0}, "mean_difference": 0.08, "mean_absolute_difference_as_percent_of_the_mean_size": 4.8, "mean_absolute_difference_in_changes_between_members_as_percent_of_their_mean_size": 10.3}, "B2GP-PLYP-D3(BJ) against ωB97M-V": {"on_each_member's_sign": {"agree": 3, "disagree": 0}, "on_each_pair's_order": {"agree": 3, "disagree": 0}, "mean_difference": 0.26, "mean_absolute_difference_as_percent_of_the_mean_size": 15.5, "mean_absolute_difference_in_changes_between_members_as_percent_of_their_mean_size": 14.4}}}, {"quantity": "the threshold at 0 K of dissociative ionisation, in eV", "methods_and_checks": ["A threshold is the least energy that an electron has to bring for the parts at rest, with no barrier or resonance calculated, and a negative one means that the step gives out energy. Single points in PySCF, in a triple-zeta basis with diffuse functions (quadruple zeta for CCSD(T)), on ωB97X-D3(BJ) structures, with a shared spin–orbit shift and, unless the value is vertical, zero-point energy. A member may never have been made. Each ion has the lowest form that any start reached. Other isomers weren't searched for, and may lie lower. The check that follows covers only the members that are marked as within it. On 16 measured thresholds of dissociative ionisation (of halomethanes, three hydrides and three carbonyls), ωB97M-V is off by a mean of 0.25 eV (2.1%), which passes the limit of 3% that was set beforehand, as do its trends."], "members": [{"member": "e⁻ + MoCpCl(CO) → MoCl(CO)⁺ + Cp + 2 e⁻", "note": "CCSD(T) is unsure, since its triples move it by 0.69 eV for this value.", "ωB97M-V": 11.69, "PBE0-D3(BJ)": 11.8, "r²SCAN-D4": 11.84, "B2GP-PLYP-D3(BJ)": 12.08, "CCSD(T)": 12.02}, {"member": "e⁻ + FeCpCl(CO) → FeCl(CO)⁺ + Cp + 2 e⁻", "note": "The quintet of FeCpCl(CO) lies too close to its triplet to be sure of its spin.", "ωB97M-V": 10.6, "PBE0-D3(BJ)": 10.58, "r²SCAN-D4": 11.23, "B2GP-PLYP-D3(BJ)": 10.63}, {"member": "e⁻ + RuCpCl(CO) → RuCl(CO)⁺ + Cp + 2 e⁻", "ωB97M-V": 12.48, "PBE0-D3(BJ)": 12.47, "r²SCAN-D4": 12.53, "B2GP-PLYP-D3(BJ)": 13.06}], "agreement": {"margin": 0.05, "all methods": {"on_each_member's_sign": {"agree": 3, "disagree": 0}, "on_each_pair's_order": {"agree": 3, "disagree": 0}}, "PBE0-D3(BJ) against ωB97M-V": {"on_each_member's_sign": {"agree": 3, "disagree": 0}, "on_each_pair's_order": {"agree": 3, "disagree": 0}, "mean_difference": 0.0267, "mean_absolute_difference_as_percent_of_the_mean_size": 0.4, "mean_absolute_difference_in_changes_between_members_as_percent_of_their_mean_size": 6.9}, "r²SCAN-D4 against ωB97M-V": {"on_each_member's_sign": {"agree": 3, "disagree": 0}, "on_each_pair's_order": {"agree": 3, "disagree": 0}, "mean_difference": 0.277, "mean_absolute_difference_as_percent_of_the_mean_size": 2.4, "mean_absolute_difference_in_changes_between_members_as_percent_of_their_mean_size": 30.9}, "B2GP-PLYP-D3(BJ) against ωB97M-V": {"on_each_member's_sign": {"agree": 3, "disagree": 0}, "on_each_pair's_order": {"agree": 3, "disagree": 0}, "mean_difference": 0.333, "mean_absolute_difference_as_percent_of_the_mean_size": 2.9, "mean_absolute_difference_in_changes_between_members_as_percent_of_their_mean_size": 29.3}}}, {"quantity": "the threshold at 0 K of dissociative attachment, with the electron on what remains, in eV", "methods_and_checks": ["A threshold is the least energy that an electron has to bring for the parts at rest, with no barrier or resonance calculated, and a negative one means that the step gives out energy. Single points in PySCF, in a triple-zeta basis with diffuse functions (quadruple zeta for CCSD(T)), on ωB97X-D3(BJ) structures, with a shared spin–orbit shift and, unless the value is vertical, zero-point energy. A member may never have been made. Each ion has the lowest form that any start reached. Other isomers weren't searched for, and may lie lower. Thresholds of attachment aren't checked against measurements."], "members": [{"member": "e⁻ + MoCpCl(CO) → MoCl(CO)⁻ + Cp", "ωB97M-V": 2.47, "PBE0-D3(BJ)": 2.28, "r²SCAN-D4": 2.2, "B2GP-PLYP-D3(BJ)": 2.8, "CCSD(T)": 2.5}, {"member": "e⁻ + FeCpCl(CO) → FeCl(CO)⁻ + Cp", "note": "The quintet of FeCpCl(CO) lies too close to its triplet to be sure of its spin. In ωB97M-V, FeCl(CO)⁻ is a mixture of spins (⟨S²⟩ is 2.46, against 2.00 for a pure triplet), and no energy is corrected for that.", "ωB97M-V": 1.17, "PBE0-D3(BJ)": 1.01, "r²SCAN-D4": 1.19, "B2GP-PLYP-D3(BJ)": 1.29}, {"member": "e⁻ + RuCpCl(CO) → RuCl(CO)⁻ + Cp", "ωB97M-V": 1.61, "PBE0-D3(BJ)": 1.47, "r²SCAN-D4": 1.44, "B2GP-PLYP-D3(BJ)": 1.75}], "agreement": {"margin": 0.05, "all methods": {"on_each_member's_sign": {"agree": 3, "disagree": 0}, "on_each_pair's_order": {"agree": 3, "disagree": 0}}, "PBE0-D3(BJ) against ωB97M-V": {"on_each_member's_sign": {"agree": 3, "disagree": 0}, "on_each_pair's_order": {"agree": 3, "disagree": 0}, "mean_difference": -0.163, "mean_absolute_difference_as_percent_of_the_mean_size": 9.3, "mean_absolute_difference_in_changes_between_members_as_percent_of_their_mean_size": 3.8}, "r²SCAN-D4 against ωB97M-V": {"on_each_member's_sign": {"agree": 3, "disagree": 0}, "on_each_pair's_order": {"agree": 3, "disagree": 0}, "mean_difference": -0.14, "mean_absolute_difference_as_percent_of_the_mean_size": 8.8, "mean_absolute_difference_in_changes_between_members_as_percent_of_their_mean_size": 22.3}, "B2GP-PLYP-D3(BJ) against ωB97M-V": {"on_each_member's_sign": {"agree": 3, "disagree": 0}, "on_each_pair's_order": {"agree": 3, "disagree": 0}, "mean_difference": 0.197, "mean_absolute_difference_as_percent_of_the_mean_size": 11.2, "mean_absolute_difference_in_changes_between_members_as_percent_of_their_mean_size": 16.2}}}]}